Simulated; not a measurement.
{"formula": "Sb2Se3", "space_group": "C2/m", "property": "surface energy and band edges", "of": {"face": "(1 0 0)", "termination": "Se, with Sb at 1.16 Å beneath it as cut"}, "method": {"name": "r²SCAN+rVV10 on a slab, with HSE06 for the band edges that are marked so", "program": "dft", "known_error": "In our tests on ten faces, ionisation energies were on average 0.4 eV off in HSE06 and 0.8 in r²SCAN, and up to 1.1 and 1.7 too low (MgO), and seven faces' affinities 0.3 and 0.4 eV off on average, and up to 0.9 and 1.2; the surface energy is untested."}, "notes": ["Layers, chains or molecules can stay where the learned potential left them, with forces under the limit, so the outer atoms' moves are unsure.", "The cut breaks no bond between nearest neighbours.", "The slab is bare and stoichiometric. A learned potential (PET-OMat) chose its cut and starting positions, from which r²SCAN+rVV10 relaxed it, with its middle held. A reconstruction may have been missed.", "The values leave out spin–orbit coupling.", "The remaining notes are on the crystal's structure and ground state.", "Without spin–orbit coupling, a narrow gap in r²SCAN+rVV10 of a compound of Sb, Te, Hg or Tl can be too wide as well as too narrow."], "caution": "The crystal's structure or ground state is in some doubt; see the notes after the results.", "structure": {"cell": {"a": 14.096, "b": 4, "c": 9.913, "beta": 96.68}, "sites": [["Sb", "4i", 0.1142, 0, 0.4524], ["Sb", "4i", 0.3044, 0, 0.8632], ["Se", "4i", 0.1245, 0, 0.9616], ["Se", "4i", 0.2761, 0, 0.3452], ["Se", "4i", 0.4689, 0, 0.7088]], "relaxed_in": "r²SCAN+rVV10", "starting_structure": "a guess, made by putting other elements into another crystal's structure, and relaxing or resizing it with learned potentials", "slab": {"atoms": 30, "thickness_A": 21.0, "surface_cell": {"a": 4.0, "b": 9.91, "gamma": 90.0}}}, "values": {"surface_energy_J_per_m2": 0.2, "cleavage_energy_meV_per_A2": 25.3, "ionisation_energy_eV": 5.17, "electron_affinity_eV": 4.57, "ionisation_energy_hse06_eV": 5.3, "electron_affinity_hse06_eV": 4.47, "gap_at_face_eV": 0.6, "tensile_surface_stress_averaged_over_directions_N_per_m": 0.0, "outer_atoms_move_out_from_slab_middle_A": {"Se": 0.02}}, "measured": ["Measured on Sb2Se3 (Pnma): electron affinity 4.15 eV.", "Measured on Sb2Se3 (orthorhombic, Pbnm setting, Pnma): ionisation energy 5.13 eV ((100) face, XPS valence band edge and secondary electron cut-off)."], "ground_state": {"method": "r²SCAN+rVV10", "program": "dft", "energy_above_hull_meV_per_atom": 16, "magnetic_order": "none"}, "notes_on_the_results": {"notes": ["The remaining notes are on the crystal's structure and ground state.", "The crystal lies 16 meV per atom above another structure of this formula, a measured one (COD 1537807) in space group Pnma, whose strongest bonds, judged by their lengths, form chains."]}, "run_times": {"this_property": ["The learned potential PET-OMat, first guess at the structure, which DFT may not use (10 atoms): 9 s on 4 vCPUs (AMD EPYC).", "The learned potential PET-OMat, screening and relaxations of candidate slabs, 3 runs (at most 128 atoms): from 58 s (1 face) to 3.7 min (16 faces) on 16 vCPUs (AMD EPYC), summing to 6.0 min.", "r²SCAN+rVV10 relaxation in a fixed cell, 10 runs (cell with vacuum): from 22 s (30 atoms, 18 k-points, 5 steps) to 1.7 min (40 atoms, 12 k-points, 14 steps) on 16 vCPUs (AMD EPYC), summing to 8.5 min.", "r²SCAN+rVV10 single point, 16 runs: from 7 s (10 atoms, 144 k-points) to 41 s (40 atoms, 24 k-points, cell with vacuum) on 16 vCPUs (AMD EPYC), summing to 5.5 min.", "r²SCAN+rVV10 single point, 2 runs: 21 s (20 atoms, 10 k-points, cell with vacuum) and 22 s (10 atoms, 120 k-points) on 4 vCPUs (AMD EPYC).", "r²SCAN+rVV10 single point with band energies, 5 runs (24 k-points, cell with vacuum): from 37 s (30 atoms, bands at 21 k-points) to 87 s (40 atoms, bands at 26 k-points) on 16 vCPUs (AMD EPYC), summing to 5.3 min.", "r²SCAN+rVV10 single point with band energies, 2 runs (10 atoms, bands at 1 k-point): 12 s (60 k-points) and 14 s (80 k-points) on 4 vCPUs (AMD EPYC).", "HSE06 single point with band energies (10 atoms, 60 k-points, bands at 7 k-points): 35 s on 16 vCPUs (AMD EPYC).", "HSE06 single point, 5 runs (10 k-points, cell with vacuum): from 5.5 min (20 atoms) to 2.7 h (30 atoms) on 16 vCPUs (AMD EPYC), summing to 4.6 h.", "Together these used 81 vCPU-hours.", "These runs were for 5 cuts of its faces together."]}}